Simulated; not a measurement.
{"formula": "Cu2SiS3", "space_group": "Cc", "property": "Seebeck coefficient against doping and temperature", "of": {"carriers": "electrons"}, "method": {"name": "Boltzmann equation at a constant relaxation time, on r²SCAN's bands with spin–orbit coupling", "program": "The DFT code and BoltzTraP2 26.3.1", "known_error": "In our only tests with gaps over 1 eV in r²SCAN, on three oxides and TiCoSb, whose gaps reach 2.2 eV, it fell short of all 14 measured coefficients, typically by a third."}, "notes": ["BoltzTraP2 interpolated the bands from 399 k-points that symmetry leaves distinct, and misses further points near the edges by about 1 meV.", "Each mass is that of one parabolic band with as many electrons and the same conductivity or Seebeck coefficient.", "The values without an axis are for grains of all orientations side by side. In so low a symmetry the axes are the conductivity's principal ones, which are found anew at each doping and temperature.", "While one sign of carrier conducts, the coefficient depends on how the relaxation time changes with energy, and not on its length. The second set of values has scattering in proportion to the density of states, which in doped crystals missed measurements by more, nearly always falling short, and sometimes had the wrong sign.", "Doping only moves the Fermi level in the static crystal's bands, which is crude at 10²¹ per cm³. Phonon drag and polarons are left out, and whether the crystal can be so doped or so heated isn't calculated.", "The remaining notes are on the crystal's structure and ground state.", "A crystal with this formula and space group has been made, but this one began from another, predicted structure, and needn't have the same arrangement of atoms.", "r²SCAN puts Cu's and Ag's filled d levels too high, so such a compound's gap is typically 0.6 to 1.1 eV too narrow, and can close."], "caution": "Some of these results are doubtful; see the notes after them.", "values": {"net_doping_per_cm3": [1e+18, 1e+19, 1e+20, 1e+21], "seebeck_coefficient_microvolt_per_K": {"300 K": [-352, -177, -113, -73], "600 K": [-556, -367, -224, -122], "900 K": [-686, -490, -307, -158]}, "seebeck_coefficient_with_scattering_by_density_of_states_microvolt_per_K": {"300 K": [-279, -102, 33, 8], "600 K": [-408, -215, -47, 28], "900 K": [-512, -314, -128, 2]}, "seebeck_coefficient_by_axis_microvolt_per_K": {"best conducting": {"300 K": [-356, -183, -118, -75], "600 K": [-564, -375, -230, -126], "900 K": [-694, -498, -315, -164]}, "second": {"300 K": [-349, -174, -118, -78], "600 K": [-564, -376, -234, -125], "900 K": [-692, -496, -312, -158]}, "third": {"300 K": [-345, -169, -97, -54], "600 K": [-528, -339, -194, -104], "900 K": [-655, -459, -278, -139]}}, "conductivity_over_relaxation_time_1e18_per_ohm_m_s": {"300 K": [0.085, 0.79, 5.0, 25], "600 K": [0.047, 0.45, 3.6, 22], "900 K": [0.028, 0.28, 2.5, 19]}, "conductivity_over_relaxation_time_by_axis_1e18_per_ohm_m_s": {"best conducting": {"300 K": [0.12, 1.2, 7.9, 41], "600 K": [0.071, 0.69, 5.6, 36], "900 K": [0.044, 0.43, 4.0, 31]}, "second": {"300 K": [0.07, 0.64, 3.9, 22], "600 K": [0.039, 0.37, 3.0, 19], "900 K": [0.024, 0.24, 2.2, 16]}, "third": {"300 K": [0.064, 0.59, 3.3, 12], "600 K": [0.031, 0.3, 2.2, 11], "900 K": [0.016, 0.16, 1.4, 8.9]}}, "undoped_seebeck_coefficient_microvolt_per_K": {"900 K": -336}, "undoped_seebeck_coefficient_with_scattering_by_density_of_states_microvolt_per_K": {"900 K": -839}, "undoped_seebeck_coefficient_by_axis_microvolt_per_K": {"best conducting": {"900 K": -316}, "second": {"900 K": -426}, "third": {"900 K": -265}}, "undoped_conductivity_over_relaxation_time_1e18_per_ohm_m_s": {"900 K": 0.00041}, "undoped_conductivity_over_relaxation_time_by_axis_1e18_per_ohm_m_s": {"best conducting": {"900 K": 0.00065}, "second": {"900 K": 0.00033}, "third": {"900 K": 0.00024}}, "undoped_carriers_of_each_sign_per_cm3": {"900 K": 9800000000000000.0}, "fermi_level_above_the_conduction_band_bottom_eV": {"300 K": [-0.04, 0.04, 0.15, 0.27], "600 K": [-0.17, -0.05, 0.08, 0.24], "900 K": [-0.37, -0.19, -0.01, 0.2]}, "conductivity_mass_in_electron_masses": {"300 K": [0.33, 0.35, 0.56, 1.1], "600 K": [0.6, 0.62, 0.79, 1.3], "900 K": [1.0, 1.0, 1.1, 1.5]}, "seebeck_mass_in_electron_masses": {"300 K": [0.33, 0.37, 0.9, 2.5], "600 K": [0.81, 0.87, 1.3, 2.3], "900 K": [1.5, 1.5, 1.7, 2.2]}, "highest_power_factor_over_relaxation_time_1e10_W_per_m_K2_s": {"300 K": 14, "600 K": 33, "900 K": 46}, "doping_at_that_power_factor_per_cm3": {"300 K": 8e+20, "600 K": 9e+20, "900 K": 1e+21}, "seebeck_coefficient_at_that_power_factor_microvolt_per_K": {"300 K": -81, "600 K": -128, "900 K": -158}, "with_a_coefficient_of_at_least_100_microvolt_per_K": {"highest_power_factor_over_relaxation_time_1e10_W_per_m_K2_s": {"300 K": 12}, "doping_at_that_power_factor_per_cm3": {"300 K": 3e+20}, "seebeck_coefficient_at_that_power_factor_microvolt_per_K": {"300 K": -100}}, "gap_of_these_bands_eV": 1.61}, "structure": {"cell": {"a": 6.308, "b": 11.103, "c": 6.289, "beta": 71.7}, "sites": [["Cu", "4a", -0.0003, 0.0874, -0.0027], ["Cu", "4a", 0, 0.2549, 0.5], ["Si", "4a", 0.0215, 0.4152, 0.9771], ["S", "4a", 0.3716, 0.4158, 0.8803], ["S", "4a", 0.3868, 0.0757, 0.8526], ["S", "4a", 0.3821, 0.2387, 0.3797]], "relaxed_in": "r²SCAN", "starting_structure": "a calculated one from the Open Quantum Materials Database"}, "ground_state": {"method": "r²SCAN", "program": "dft", "energy_above_hull_meV_per_atom": 6, "magnetic_order": "none"}, "notes_on_the_results": {"notes": ["The bands have a gap of 1.61 eV, against a gap of 1.61 eV without spin–orbit coupling.", "Within 0.3 eV of their bottom, the conduction bands have minima at Γ (one valley), at the zone-boundary point k = (0, 1, 0) (one valley, 0.13 eV higher), at the zone-boundary point k = (0.5, 0.5, 0.5) (2 valleys, 0.18 eV higher) and at the zone-boundary point k = (0, 1, 0) (one valley, 0.28 eV higher). Here k is in the reciprocal axes of the conventional cell. Valleys with a barrier of under 15 meV between them count as one.", "The undoped values hang on the gap, and the coefficient above all on the assumption that electrons and holes have the same relaxation time. At 900 K they hold only for a perfect crystal, since a real one's defects can outnumber so few carriers. At 900 K the coefficient can be tens of μV/K off, since the sums count no state over 18 kT from the Fermi level. At 300 and 600 K the gap is too wide for the sums to give them.", "The highest power factor is sought among the dopings of 10¹⁷ to 10²¹ per cm³ that give the coefficient the carriers' own sign, and leave the Fermi level within 0.5 eV of the gap. At 900 K it is still rising at one of those limits. At 300 K its coefficient is under 100 μV/K in size, so the carriers' own conduction of heat would leave a poor thermoelectric.", "The remaining notes are on the crystal's structure and ground state.", "The crystal's relaxation moved far from the starting structure."]}, "run_times": {"this_property": ["r²SCAN+SOC single point with band energies, 3 runs (12 atoms, 45 k-points): from 39 s (bands at 64 k-points) to 63 s (bands at 247 k-points) on 16 vCPUs, summing to 2.4 min.", "BoltzTraP2, band interpolation and Boltzmann transport (12 atoms, 24 bands, 399 irreducible k-points): 9 s on 4 vCPUs (AMD EPYC).", "BoltzTraP2, band interpolation and search for valleys (12 atoms, 24 bands, 399 irreducible k-points): 4 s on 4 vCPUs (AMD EPYC).", "Together these used 39 vCPU-minutes."]}}